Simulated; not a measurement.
{"formula": "Ta2SiC", "space_group": "P6_3/mmc", "property": "orbital make-up of the electronic states", "method": {"name": "r²SCAN, with Löwdin's projections of the states", "program": "our DFT code", "known_error": "In our tests on 61 crystals, our DFT code and VASP agreed within 0.05 eV on a centre and 1 point on a share nine times in ten, but another choice of orbitals often changes a share by 10 to 60% of itself, and typically moves a centre by 0.1 eV, or by 0.3 for an early metal's d and 0.7 for a metal's p."}, "notes": ["Our DFT code projects the states on free atoms' orbitals, made orthogonal by Löwdin's method, and our own script averages over energy, so counts and shares are approximate.", "A shell's centre is the mean energy of the middle 80% of its filled states, over all its element's atoms, and its marks are the means around their 10% and 90% points. Its count includes its share of the bonds, so a formally empty shell has one too.", "Energies are from the Fermi level, and states are counted down to −17 eV. A shell may have gaps between its marks, so its centre is a mean and needn't be a level. Weight in a distant band can pull a mark far out, and the centre too.", "Densities of states are of both spins, and are converged to about 5%, except beside narrow peaks and in dips. Those at the Fermi level are averaged over about 0.1 eV, so beside a steep edge they take in its tail.", "The rest of the states lies in shells that aren't named, such as most elements' outer s, or in no orbital, as between the atoms. Most metals' empty p shells aren't projected on, so their neighbours' counts and shares take in part of that weight.", "These states are calculated without spin–orbit coupling, which would split Ta 5d."], "structure": {"cell": {"a": 3.217, "c": 12.246}, "sites": [["Ta", "4f", "1/3", "2/3", 0.5971], ["Si", "2c", "1/3", "2/3", 0.25], ["C", "2a", 0, 0, 0]], "relaxed_in": "r²SCAN", "starting_structure": "a calculated one from the Open Quantum Materials Database"}, "values": {"filled_shells": {"Ta 5d": {"electrons_per_atom": 4.0, "centre_eV": -3.82, "lower_mark_eV": null, "upper_mark_eV": -0.8}, "Si 3p": {"electrons_per_atom": 2.8, "centre_eV": -3.66, "lower_mark_eV": -7.3, "upper_mark_eV": -1.1}, "C 2p": {"electrons_per_atom": 3.3, "centre_eV": -5.18, "lower_mark_eV": -7.0, "upper_mark_eV": -3.4}}, "states_at_the_fermi_level_per_eV_per_atom": 0.28, "mean_states_per_eV_per_atom_in_ranges_from_the_fermi_level": {"−1.5 to 0 eV": 0.36, "−0.3 to 0 eV": 0.3, "0 to 0.3 eV": 0.29, "0 to 1.5 eV": 0.37}, "shares_at_the_fermi_level_percent": {"Ta 5d": 67, "Si 3p": 20, "C 2p": 7, "the rest": 6}, "states_at_the_fermi_level_per_eV_per_atom_of_its_element": {"Ta 5d": 0.38, "Si 3p": 0.22, "C 2p": 0.084}}, "ground_state": {"method": "r²SCAN", "program": "our DFT code", "energy_above_hull_meV_per_atom": 68, "magnetic_order": "none"}, "notes_on_the_results": {"notes": ["Part of Ta 5d lies far down, among the s bands, which pull its lower mark down to −8.9 eV, so that isn't given as a value.", "Within 1.5 eV of the Fermi level the density of states, per eV and atom and averaged over about 0.1 eV, is highest (0.53) at the upper end of that range. Within 1.5 eV of the Fermi level it is lowest (0.28) at the lower end of that range."]}, "run_times": {"this_property": ["Our DFT code, r²SCAN single point with density of states (8 atoms, 507 k-points, 3,174-point k-mesh for the density of states): 22 s on 4 vCPUs (AMD EPYC)."]}}